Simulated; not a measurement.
{"formula": "Rb5KF5", "space_group": "C2/m", "property": "magnetic ground state among collinear orders", "method": {"name": "r²SCAN+rVV10", "program": "dft", "known_error": "On oxides and halides that come out as metals without a U in our tests, it told rightly whether a magnet has a net moment or is an antiferromagnet in 25 of 44, and gave moments to 32 of 38 that have no magnetic order. Its competing phases and elements may have used any of our builds. Put on one zero, their energies agreed within 0.13 meV per atom in nine of ten, but about one magnetic run in fifty ended in another state."}, "notes": ["The moments are spins alone, and a site's is that within a sphere whose radius is about 0.4 of its atom's shortest bond.", "A label such as Rb1 counts that element's sites, in the structure's order.", "The polarisation is averaged over about 0.1 eV.", "Without a U, r²SCAN+rVV10 can turn an insulating oxide or halide with moments into a metal.", "r²SCAN+rVV10 can give a metal moments that are too large, or that the real one lacks, and can choose the wrong order."], "caution": "Some of these results are doubtful; see the notes after them.", "values": {"magnetic_order": "ferromagnetic", "kind_of_order_is_decided_in_this_method": false, "net_moment_μB_per_formula_unit": 0.88, "magnetisation_T": 0.038, "site_moments_μB": {"Rb1": 0.04}, "spin_polarisation_at_fermi_level_percent": 45, "list_of_orders": [{"order": "parallel spins", "energy_meV_per_magnetic_atom": 0}, {"order": "no moments", "energy_meV_per_magnetic_atom": 80}]}, "structure": {"cell": {"a": 12.618, "b": 5.606, "c": 7.991, "beta": 108.68}, "sites": [["Rb", "2a", 0, 0, 0], ["Rb", "4i", 0.322, 0, 0.1762], ["Rb", "4i", 0.3306, 0, 0.6522], ["K", "2c", 0, 0, 0.5], ["F", "2d", 0, 0.5, 0.5], ["F", "4i", 0.1564, 0, 0.3397], ["F", "4i", 0.1641, 0, 0.821]], "relaxed_in": "r²SCAN+rVV10", "starting_structure": "a calculated one from the Alexandria database"}, "ground_state": {"method": "r²SCAN+rVV10", "program": "dft", "energy_above_hull_meV_per_atom": 66}, "notes_on_the_results": {"notes": ["By their coarse meshes of k-points, the list's energies can be several meV off.", "The magnetic order is undecided, since no order with opposed spins was tried. The values are for parallel spins.", "This is the lowest state found from two collinear starts. The list's distances and energies, per magnetic atom, are from rougher runs with fewer k-points, on the structure relaxed from parallel spins. With the two compared states relaxed and with the full k-points, the best other state lies 81 meV per magnetic atom higher. Most of the moment lies outside the spheres of the atoms that count as magnetic, so these energies aren't couplings between those atoms' spins. The atoms that count as magnetic here are 1/5 of the Rb.", "The ground state's Fermi level lies about 1.4 eV above a gap of about 4.5 eV, with 1 electron between them for every 11 atoms. It isn't a half-metal: the majority spin has a gap of 1.10 eV, but the Fermi level lies 0.08 eV below it."]}}